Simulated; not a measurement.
{"formula": "InGa2Sb3", "space_group": "Cc", "property": "infrared spectrum", "method": {"name": "r²SCAN+rVV10, from the harmonic vibrations at Γ and the Born charges, with the response to a field in r²SCAN", "program": "dft", "known_error": "In our tests of r²SCAN on 200 measured infrared and Raman lines of 41 crystals, half of the frequencies were within 1.6% and nine in ten within 7%, soft ones worst, but no intensity was compared with a measurement."}, "notes": ["By symmetry, the optical modes are 16A′ + 17A″, seen in both Raman and infrared spectra.", "Only a few kinds of bond are examined in naming a mode's motion, so it may also stretch others.", "The lines are at their harmonic, transverse frequencies. Stability away from Γ wasn't calculated. Intensities are areas, averaged over directions and for a mole of the formula as it's written. A relative one has the largest as 100. Brackets give the direction of the field that is absorbed. Only the main shares of the kinetic energy are given.", "The remaining notes are on the crystal's structure and ground state.", "The ground state's two gaps alone don't show whether spin–orbit coupling has inverted the bands.", "With spin–orbit coupling a gap in r²SCAN+rVV10 is usually too narrow, unless the bands are inverted, so it needn't be nearer the real one than the gap without."], "caution": "Some of these results are doubtful; see the notes after them.", "structure": {"cell": {"a": 7.64, "b": 13.249, "c": 7.629, "beta": 109.3}, "sites": [["In", "4a", 0, 0.0855, 0], ["Ga", "4a", 0.0002, 0.4168, -0.0002], ["Ga", "4a", 0.4995, 0.246, 0.9993], ["Sb", "4a", 0.3652, 0.4079, 0.1119], ["Sb", "4a", 0.3684, 0.2412, 0.6294], ["Sb", "4a", 0.3898, 0.0817, 0.1312]], "relaxed_in": "r²SCAN+rVV10", "starting_structure": "a calculated one from the Alexandria database"}, "values": {"infrared_active_lines": 33, "strongest_line_cm-1": 220, "its_intensity_km_per_mol": 142, "total_intensity_km_per_mol": 660, "highest_polar_longitudinal_frequency_cm-1": 226, "lines": [{"frequency_cm-1": 39, "symmetry": "A′ (⊥ b)", "relative_intensity": 0, "raman_active": true, "kinetic_energy": "Sb 55%, In 26%, Ga 19%"}, {"frequency_cm-1": 39, "symmetry": "A″ (∥ b)", "relative_intensity": 0, "raman_active": true, "kinetic_energy": "Sb 54%, In 28%, Ga 18%"}, {"frequency_cm-1": 49, "symmetry": "A″ (∥ b)", "relative_intensity": 0, "raman_active": true, "kinetic_energy": "Sb 51%, In 32%, Ga 17%"}, {"frequency_cm-1": 53, "symmetry": "A′ (⊥ b)", "relative_intensity": 0, "raman_active": true, "kinetic_energy": "Sb 55%, Ga 26%, In 19%"}, {"frequency_cm-1": 60, "symmetry": "A′ (⊥ b)", "relative_intensity": 0, "raman_active": true, "kinetic_energy": "Sb 51%, Ga 25%, In 24%"}, {"frequency_cm-1": 63, "symmetry": "A″ (∥ b)", "relative_intensity": 0, "raman_active": true, "kinetic_energy": "Sb 54%, Ga 32%"}, {"frequency_cm-1": 73, "symmetry": "A″ (∥ b)", "relative_intensity": 0, "raman_active": true, "kinetic_energy": "Sb 50%, Ga 26%, In 24%"}, {"frequency_cm-1": 74, "symmetry": "A′ (⊥ b)", "relative_intensity": 0, "raman_active": true, "kinetic_energy": "Sb 52%, Ga 27%, In 21%"}, {"frequency_cm-1": 78, "symmetry": "A′ (⊥ b)", "relative_intensity": 0, "raman_active": true, "kinetic_energy": "Sb 53%, Ga 34%"}, {"frequency_cm-1": 80, "symmetry": "A″ (∥ b)", "relative_intensity": 0, "raman_active": true, "kinetic_energy": "Sb 53%, Ga 35%"}, {"frequency_cm-1": 132, "symmetry": "A′ (⊥ b)", "relative_intensity": 0, "raman_active": true, "kinetic_energy": "Sb 82%"}, {"frequency_cm-1": 134, "symmetry": "A″ (∥ b)", "relative_intensity": 0, "raman_active": true, "kinetic_energy": "Sb 91%"}, {"frequency_cm-1": 136, "symmetry": "A″ (∥ b)", "relative_intensity": 0, "raman_active": true, "kinetic_energy": "Sb 85%"}, {"frequency_cm-1": 139, "symmetry": "A′ (⊥ b)", "relative_intensity": 0, "raman_active": true, "kinetic_energy": "Sb 86%"}, {"frequency_cm-1": 147, "symmetry": "A″ (∥ b)", "relative_intensity": 0, "raman_active": true, "kinetic_energy": "Sb 74%, In 16%"}, {"frequency_cm-1": 163, "symmetry": "A′ (⊥ b)", "relative_intensity": 4, "raman_active": true, "kinetic_energy": "In 47%, Sb 29%, Ga 24%", "motion": "stretches In–Sb"}, {"frequency_cm-1": 163, "symmetry": "A″ (∥ b)", "relative_intensity": 7, "raman_active": true, "kinetic_energy": "In 42%, Sb 33%, Ga 25%", "motion": "stretches In–Sb"}, {"frequency_cm-1": 168, "symmetry": "A″ (∥ b)", "relative_intensity": 1, "raman_active": true, "kinetic_energy": "In 39%, Ga 31%, Sb 30%", "motion": "stretches In–Sb"}, {"frequency_cm-1": 168, "symmetry": "A′ (⊥ b)", "relative_intensity": 9, "raman_active": true, "kinetic_energy": "In 39%, Sb 35%, Ga 26%", "motion": "stretches In–Sb"}, {"frequency_cm-1": 178, "symmetry": "A″ (∥ b)", "relative_intensity": 7, "raman_active": true, "kinetic_energy": "In 48%, Sb 44%", "motion": "stretches In–Sb"}, {"frequency_cm-1": 182, "symmetry": "A′ (⊥ b)", "relative_intensity": 27, "raman_active": true, "kinetic_energy": "Sb 54%, In 45%", "motion": "stretches In–Sb"}, {"frequency_cm-1": 195, "symmetry": "A″ (∥ b)", "relative_intensity": 8, "raman_active": true, "kinetic_energy": "Ga 51%, Sb 38%", "motion": "stretches Ga–Sb"}, {"frequency_cm-1": 196, "symmetry": "A″ (∥ b)", "relative_intensity": 6, "raman_active": true, "kinetic_energy": "Ga 74%, Sb 23%", "motion": "stretches Ga–Sb"}, {"frequency_cm-1": 200, "symmetry": "A′ (⊥ b)", "relative_intensity": 21, "raman_active": true, "kinetic_energy": "Ga 53%, Sb 39%", "motion": "stretches Ga–Sb"}, {"frequency_cm-1": 202, "symmetry": "A′ (⊥ b)", "relative_intensity": 0, "raman_active": true, "kinetic_energy": "Ga 58%, Sb 39%", "motion": "stretches Ga–Sb"}, {"frequency_cm-1": 204, "symmetry": "A″ (∥ b)", "relative_intensity": 8, "raman_active": true, "kinetic_energy": "Ga 53%, Sb 42%", "motion": "stretches Ga–Sb"}, {"frequency_cm-1": 207, "symmetry": "A″ (∥ b)", "relative_intensity": 4, "raman_active": true, "kinetic_energy": "Ga 58%, Sb 42%", "motion": "stretches Ga–Sb"}, {"frequency_cm-1": 208, "symmetry": "A′ (⊥ b)", "relative_intensity": 16, "raman_active": true, "kinetic_energy": "Ga 59%, Sb 38%", "motion": "stretches Ga–Sb"}, {"frequency_cm-1": 214, "symmetry": "A′ (⊥ b)", "relative_intensity": 54, "raman_active": true, "kinetic_energy": "Ga 61%, Sb 39%", "motion": "stretches Ga–Sb"}, {"frequency_cm-1": 215, "symmetry": "A″ (∥ b)", "relative_intensity": 38, "raman_active": true, "kinetic_energy": "Ga 62%, Sb 37%", "motion": "stretches Ga–Sb"}, {"frequency_cm-1": 216, "symmetry": "A′ (⊥ b)", "relative_intensity": 77, "raman_active": true, "kinetic_energy": "Ga 61%, Sb 38%", "motion": "stretches Ga–Sb"}, {"frequency_cm-1": 220, "symmetry": "A″ (∥ b)", "relative_intensity": 76, "raman_active": true, "kinetic_energy": "Ga 60%, Sb 39%", "motion": "stretches Ga–Sb"}, {"frequency_cm-1": 220, "symmetry": "A′ (⊥ b)", "relative_intensity": 100, "raman_active": true, "kinetic_energy": "Ga 60%, Sb 40%", "motion": "stretches Ga–Sb"}]}, "ground_state": {"method": "r²SCAN+rVV10", "program": "dft", "energy_above_hull_meV_per_atom": 7, "magnetic_order": "none"}, "notes_on_the_results": {"notes": ["The Born charges, as means over directions and each element's atoms, are 2.10 for In, 1.83 for Ga and −1.92 for Sb.", "Spin–orbit coupling more than halves the gap in r²SCAN+rVV10, so these values, which leave it out, may be far off.", "The remaining notes are on the crystal's structure and ground state.", "In r²SCAN+rVV10, a gap as narrow as this crystal's is often half the real one, or less."]}, "run_times": {"this_property": ["r²SCAN+rVV10 finite-difference Γ-point phonons with their ground state (12 atoms, 5×5×5 k-mesh): 7.5 min on 16 vCPUs (AMD EPYC).", "r²SCAN DFPT permittivity and Born charges with their ground state (12 atoms, 5×5×5 k-mesh, further k-points of its own for the field's response): 4.3 min on 16 vCPUs (AMD EPYC).", "Together these used 3.1 vCPU-hours."]}}